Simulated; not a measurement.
{"what": "Decomposition of WOI in the gas", "formula": "WOI", "about": "The first step by which one uncharged molecule falls into two, in the gas, which competes with atomic layer deposition. Routes of several steps, chains of radicals, reactions between molecules and those on surfaces weren't searched, and any of them can be far faster. The molecule is a precursor, a co-reactant or a possible by-product of a cycle that deposits a conductor, and may never have been made. Formulas show which atoms are joined, and no multiple bonds.", "method": {"program": "The DFT code, in Gaussian basis sets, with all electrons and scalar relativity (X2C), but for the values that are marked as in plane waves.", "search": "The learned potential OrbMol-v2 searched each species' shapes, conformers and spins. It also ranked the breaking of every bond outside a ring, and the usual eliminations, in which an atom or group moves through a ring of up to six to another that then leaves. It sought the saddles of up to six with low products. DFT followed the loss of each ligand from a metal, and what the potential found likeliest of the rest. Retro-ene steps, those that break two bonds of a ring, and most within one alkyl group weren't searched.", "structures": "The lowest few forms of each low spin, and the saddles, were relaxed in PBE0-D3(BJ), which also gave the harmonic vibrations. That used x2c-TZVPPall on C and H, and the energies' basis on other atoms.", "energies": "Single points on those structures, each with a search for lower electronic states, in x2c-TZVPPall (quadruple zeta from K on) with added diffuse functions, and with no counterpoise correction. Open shells are unrestricted, and so is a singlet where that lowers it. Each species has the spin that is lowest in ωB97M-V, which is the main method, and a saddle has the molecule's. ωB97M(2) is a double hybrid, which can fail badly for a partly filled d shell.", "CCSD(T)": "On restricted Hartree–Fock orbitals, in x2c-TZVPPall, plus MP2's change on going to x2c-QZVPPall with added diffuse functions. Hf to Hg instead have cc-pwCVTZ-PP and cc-pwCVQZ-PP, with core potentials. The valence is correlated, with any shells just under it. It isn't extrapolated to a complete basis.", "plane_waves": "Four functionals that are used on metals' surfaces are shown for comparison, and enter no rate. They are PAW single points on the same structures and spins, with 10 Å or more between periodic images, and cutoffs centred on 510 or 570 eV. RPBE has no dispersion, and optB88-vdW is close kin to rev-vdW-DF2, so their agreement shows little.", "thermal_terms": "An ideal gas of rigid rotors with unscaled harmonic vibrations, in one conformer. The entropy of modes under about 100 cm⁻¹ is damped by Grimme's formula. All the methods share these terms, and the spin–orbit shift.", "charges_and_bond_orders": "Intrinsic charges come from the DFT code's own form of intrinsic atomic orbitals, and bond orders are Wiberg–Mayer indices in similar orbitals.", "rates": "A channel with a saddle has transition-state theory's rate, with no tunnelling. One without is a rough ceiling, as no path was calculated: the equilibrium constant, times the rate at which its products would rejoin at every collision of hard spheres 5 Å across. That ceiling and kT/h cap every channel. A barrier to rejoining, a change of spin or the need to line up can make the real rate lower by powers of ten. Each is then slowed to 100 Pa of N2 by Lindemann and Hinshelwood's formula, with strong collisions and harmonic states. They're forward rates alone, and an error of 10 kJ/mol changes one 8-fold at 300 °C. The shared entropies' error can be tenfold too, and isn't in the spread."}, "check_against_measurements": "On 30 measured transition metals' bond enthalpies (nearly all to F, Cl or methyl, and none of them to Zr or Hf), ωB97M-V is off by a mean of 18 kJ/mol (4.8%), and passes the marks that were set beforehand. Those had too few cases like this molecule's fastest channel to check it. Against 5 measured rates of silanes' and aluminium alkyls' eliminations at high pressure, the rates were off by a mean factor of 18.1 in ωB97M-V, 19.8 in PBE0-D3(BJ) and 86.0 in r²SCAN-D4. As free-energy barriers, in ωB97M-V, 8 differences between them of over 0.2 eV (0.68 on average) were 29% off, and 100% had the right sign. So ωB97M-V missed our pass mark (tenfold, with differences under 50% off and 85% right in sign). No transition metal's rate was checked, nor the slowing at low pressure.", "searched": {"starts_of_the_molecule": 18, "channels_ranked_by_the_learned_potential": 2, "saddles_sought": 0, "saddles_that_it_found": 0}, "doubts": ["WO has a degenerate ground state, whose spin–orbit lowering (about 14 kJ/mol to first order) is treated only roughly, and may be off by half or more. Every method shares that error.", "Some of these results are doubtful; see the notes after them."], "channels": [{"reaction": "WOI → WO + I", "how": "a ligand leaves the metal", "products_less_the_molecule": {"enthalpy_at_298_K_kJ_per_mol": {"ωB97M-V": 284.6, "PBE0-D3(BJ)": 325.4, "r²SCAN-D4": 345.4, "ωB97M(2)": 306.3, "CCSD(T)": 291.7}, "agreement": "They agree on its sign, and span 61 kJ/mol, or 21% of ωB97M-V's.", "the_same_in_plane_waves": {"rev-vdW-DF2": 298.6, "r²SCAN+rVV10": 344.3, "optB88-vdW": 297.1, "RPBE": 293.1}, "spin–orbit_shift_within_those_kJ_per_mol (self-consistent two-component PBE0's)": -30.0, "PBE0-D3(BJ)_entropy_at_298_K_and_1_bar_J_per_mol_K": 87}, "ceiling_on_the_forward_rate_at_300_°C": {"log10_per_s_in_100_Pa_of_N2": {"ωB97M-V": -16.3, "PBE0-D3(BJ)": -19.9, "r²SCAN-D4": -21.7, "ωB97M(2)": -18.2, "CCSD(T)": -16.9}, "in_ωB97M-V": {"at_high_pressure": {"log10_per_s": -11.7, "Arrhenius_energy_kJ_per_mol": 284, "log10_of_the_prefactor_per_s": 14.2}, "log10_of_the_share_of_10_Pa_of_this_reactant_that_this_step_alone_would_split_at_equilibrium": -8.6}}}, {"reaction": "WOI → WI + O", "how": "a ligand leaves the metal", "products_less_the_molecule": {"enthalpy_at_298_K_kJ_per_mol": {"ωB97M-V": 705.1, "PBE0-D3(BJ)": 694.7, "r²SCAN-D4": 725.6, "ωB97M(2)": 742.5, "CCSD(T)": 725.0}, "agreement": "They agree on its sign, and span 48 kJ/mol, or 7% of ωB97M-V's.", "the_same_in_plane_waves": {"rev-vdW-DF2": 776.0, "r²SCAN+rVV10": 726.5, "optB88-vdW": 765.3, "RPBE": 728.7}, "spin–orbit_shift_within_those_kJ_per_mol (self-consistent two-component PBE0's)": 2.6, "PBE0-D3(BJ)_entropy_at_298_K_and_1_bar_J_per_mol_K": 118}, "ceiling_on_the_forward_rate_at_300_°C": {"log10_per_s_in_100_Pa_of_N2": {"ωB97M-V": -53.7, "PBE0-D3(BJ)": -52.7, "r²SCAN-D4": -55.5, "ωB97M(2)": -57.0, "CCSD(T)": -55.5}, "in_ωB97M-V": {"at_high_pressure": {"log10_per_s": -48.0, "Arrhenius_energy_kJ_per_mol": 705, "log10_of_the_prefactor_per_s": 16.3}, "log10_of_the_share_of_10_Pa_of_this_reactant_that_this_step_alone_would_split_at_equilibrium": -27.0}}}], "these_channels_together": {"conditions": "10 Pa of the vapour in 100 Pa of N2. In ωB97M-V at 300 °C the fastest is WOI → WO + I, which has only a ceiling. It's for single molecules, with no oligomer counted.", "fastest_of_them_at_300_°C": "the same in every method", "log10_of_the_ceiling_on_the_forward_rate_per_s": {"100 °C": {"ωB97M-V": -29.9, "PBE0-D3(BJ)": -35.5, "r²SCAN-D4": -38.3, "ωB97M(2)": -32.9, "CCSD(T)": -30.9}, "200 °C": {"ωB97M-V": -21.6, "PBE0-D3(BJ)": -26.0, "r²SCAN-D4": -28.2, "ωB97M(2)": -24.0, "CCSD(T)": -22.4}, "300 °C": {"ωB97M-V": -16.3, "PBE0-D3(BJ)": -19.9, "r²SCAN-D4": -21.7, "ωB97M(2)": -18.2, "CCSD(T)": -16.9}, "400 °C": {"ωB97M-V": -12.6, "PBE0-D3(BJ)": -15.6, "r²SCAN-D4": -17.1, "ωB97M(2)": -14.2, "CCSD(T)": -13.1}}, "spread_across_methods_in_powers_of_ten": {"100 °C": 8.3, "200 °C": 6.6, "300 °C": 5.4, "400 °C": 4.6}, "°C_at_which_the_ceiling_on_the_forward_rate_reaches_0.01_per_s": {"ωB97M-V": "over 800", "PBE0-D3(BJ)": "over 800", "r²SCAN-D4": "over 800", "ωB97M(2)": "over 800", "CCSD(T)": "over 800"}, "°C_at_which_WOI → WO + I_alone_would_split_1%_of_10_Pa_of_its_reactant_at_equilibrium": {"ωB97M-V": "over 800", "PBE0-D3(BJ)": "over 800", "r²SCAN-D4": "over 800", "ωB97M(2)": "over 800", "CCSD(T)": "over 800"}}, "species": [{"species": "WOI", "spin_in_ωB97M-V": "quartet", "spins_relaxed_in_DFT": ["doublet", "quartet"], "other_low_spins'_electronic_energies_over_it_kJ_per_mol": {"broken-symmetry doublet": {"ωB97M-V": 48.2, "PBE0-D3(BJ)": 56.3, "r²SCAN-D4": 37.5, "ωB97M(2)": 54.2}}, "in_PBE0-D3(BJ)": {"ligands": [{"ligand": "I", "count": 1, "distances_Å": {"W–I": [2.642]}, "summed_bond_order": 0.88, "intrinsic_charge_e": -0.41}, {"ligand": "O", "count": 1, "distances_Å": {"W–O": [1.678]}, "summed_bond_order": 2.07, "intrinsic_charge_e": -0.51}], "centre's_charge_e": {"intrinsic": 0.92, "Bader": 1.38}, "dipole_moment_D": 1.51, "highest_filled_level_eV": -6.75, "orbital_gap_eV": 3.7, "zero_point_energy_kJ_per_mol": 8.0, "entropy_at_298_K_J_per_mol_K": 328, "atoms_Å": "W 0.000 0.000 0.000; I 1.594 1.356 1.613; O -0.350 -1.596 -0.384"}}, {"species": "WO", "spin_in_ωB97M-V": "triplet", "spins_relaxed_in_DFT": ["singlet", "triplet", "quintet"], "other_low_spins'_electronic_energies_over_it_kJ_per_mol": {"broken-symmetry singlet": {"ωB97M-V": 38.8, "PBE0-D3(BJ)": 28.7, "r²SCAN-D4": -4.6, "ωB97M(2)": 37.5}}, "in_PBE0-D3(BJ)": {"ligands": [{"ligand": "O", "count": 1, "distances_Å": {"W–O": [1.643]}, "summed_bond_order": 2.37, "intrinsic_charge_e": -0.4}], "centre's_charge_e": {"intrinsic": 0.4, "Bader": 0.81}, "atoms_Å": "W 0.000 0.000 0.000; O 0.322 -0.729 1.436"}}, {"species": "I", "spin_in_ωB97M-V": "doublet"}, {"species": "WI", "spin_in_ωB97M-V": "sextet", "spins_relaxed_in_DFT": ["doublet", "quartet", "sextet"], "in_PBE0-D3(BJ)": {"ligands": [{"ligand": "I", "count": 1, "distances_Å": {"W–I": [2.605]}, "summed_bond_order": 1.07, "intrinsic_charge_e": -0.34}], "centre's_charge_e": {"intrinsic": 0.34, "Bader": 0.46}, "atoms_Å": "W 0.000 0.000 0.000; I -1.624 0.252 -2.021"}}, {"species": "O", "spin_in_ωB97M-V": "triplet", "other_low_spins'_electronic_energies_over_it_kJ_per_mol": {"broken-symmetry singlet": {"ωB97M-V": 85.8, "PBE0-D3(BJ)": 72.3, "r²SCAN-D4": 61.5, "ωB97M(2)": 87.5}}}], "relaxed_again_in_plane_waves": {"method": "From the same search, relaxed in rev-vdW-DF2 with the spin held, and with vibrations by finite differences. Its entropy is harmonic, at 1 bar, with softer modes raised to 50 cm⁻¹.", "species": [{"species": "WOI", "in_rev-vdW-DF2": {"spin": "quartet", "entropy_at_298_K_J_per_mol_K": 330, "wavenumbers_cm⁻¹_(imaginary_as_negative)": "104 197 994"}, "other_low_spins'_electronic_energies_over_it_kJ_per_mol": {"doublet": {"rev-vdW-DF2": 40.8, "r²SCAN+rVV10": 36.2, "optB88-vdW": 39.4, "RPBE": 47.1}}}]}, "notes_on_the_results": {"doubts": ["The methods disagree on the spin of WO: the broken-symmetry singlet is lower in r²SCAN-D4. Every value is for the triplet."]}, "run_times": ["search over shapes, conformers and spins, with the learned potential OrbMol-v2, 3 runs (2 to 3 atoms): 10 to 12 s each on 4 vCPUs (AMD EPYC, Intel Xeon).", "rev-vdW-DF2 relaxations and vibrations in plane waves, in the DFT code (3 atoms): 782 s on 8 vCPUs (AMD EPYC).", "single points in four functionals in plane waves, in the DFT code, 7 runs (1 to 3 atoms): 56 to 297 s each on 8 vCPUs (AMD EPYC).", "PBE0-D3(BJ) relaxations and vibrations, in the DFT code, 5 runs (1 to 3 atoms): 7 to 1,407 s each on 4 vCPUs (AMD EPYC).", "single points in four functionals, with PBE0's charges and bond orders, in the DFT code, 8 runs (1 to 3 atoms): 4 to 335 s each on 4 vCPUs (AMD EPYC).", "survey of the ways to fall apart, with the learned potential OrbMol-v2 (3 atoms): 23 s on 4 vCPUs (AMD EPYC).", "PBE0 single points without and with spin–orbit coupling, in the DFT code, 5 runs (1 to 3 atoms): 5 to 33 s each on 4 vCPUs (AMD EPYC).", "CCSD(T) in a triple-zeta basis, and MP2 in a quadruple-zeta one, in the DFT code, 2 runs (2 to 3 atoms): 52 to 68 s each on 8 vCPUs (AMD EPYC).", "CCSD(T) in a triple-zeta basis, and MP2 in a quadruple-zeta one, in the DFT code, 3 runs (1 to 2 atoms): 3 to 50 s each on 4 vCPUs (AMD EPYC)."]}